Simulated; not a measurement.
{"formula": "FeCl3", "space_group": "P312", "property": "orbital make-up of the electronic states", "method": {"name": "r²SCAN+U+rVV10 (U = 2.5 eV on Fe), with Löwdin's projections of the states", "program": "our DFT code", "known_error": "In our tests on eleven compounds of Cr to Ni, VASP's U, which acts on other orbitals than our DFT code's, gave the d states 1 to 9 points more of the valence edge, in one made the lowest empty state another band's, and moved the d states' centre up by up to 0.4 eV and the anion's p down by up to 0.6 in the five where those were compared, while another choice of orbitals often changes a share by 10 to 60% of itself."}, "notes": ["Our DFT code projects the states on free atoms' orbitals, made orthogonal by Löwdin's method, and our own script averages over energy, so counts and shares are approximate.", "A shell's centre is the mean energy of the middle 80% of its filled states, over all its element's atoms, and its marks are the means around their 10% and 90% points. Its count includes its share of the bonds, so a formally empty shell has one too.", "Energies are from the valence-band top, and states are counted down to −12 eV, or −17 for Cl 3p. A shell may have gaps between its marks, so its centre is a mean and needn't be a level. Weight in a distant band can pull a mark far out, and the centre too.", "The U lowers the filled states of the shell that it acts on and raises the empty ones, so these figures depend on its size.", "The shares of the highest filled and the lowest empty state are means over any states that are degenerate with them. Those within 0.3 eV can differ, since a flatter band nearby can outweigh that state.", "The rest of the states lies in shells that aren't named, such as most elements' outer s, or in no orbital, as between the atoms. Most metals' empty p shells aren't projected on, so their neighbours' counts and shares take in part of that weight.", "The remaining notes are on the crystal's structure and ground state.", "In our tests on five chlorides and bromides, the gap in r²SCAN with a U was up to 1.5 eV too narrow.", "r²SCAN+U+rVV10 can choose the wrong magnetic order, or give one to a crystal that really has none."], "values": {"filled_shells": {"Fe 3d": {"electrons_per_atom": 5.8, "centre_eV": -5.73, "lower_mark_eV": -6.5, "upper_mark_eV": -1.9}, "Cl 3p": {"electrons_per_atom": 5.5, "centre_eV": -1.74, "lower_mark_eV": -3.7, "upper_mark_eV": -0.3}}, "shares_within_0.3_eV_of_the_valence_band_top_percent": {"Cl 3p": 93, "Fe 3d": 7, "the rest": 1}, "shares_within_0.3_eV_of_the_conduction_band_bottom_percent": {"Fe 3d": 88, "Cl 3p": 10, "the rest": 2}, "shares_of_the_highest_filled_state_percent": {"Cl 3p": 91, "Fe 3d": 8, "the rest": 1}, "shares_of_the_lowest_empty_state_percent": {"Fe 3d": 91, "Cl 3p": 7, "the rest": 2}}, "structure": {"cell": {"a": 6.067, "c": 17.413}, "sites": [["Fe", "1a", 0, 0, 0], ["Fe", "1c", "1/3", "2/3", 0], ["Fe", "2g", 0, 0, 0.3324], ["Fe", "2i", "2/3", "1/3", 0.3326], ["Cl", "6l", 0.0219, 0.3336, 0.0785], ["Cl", "6l", 0.3331, 0.0199, 0.4107], ["Cl", "6l", 0.3337, 0.0225, 0.7462]], "relaxed_in": "r²SCAN+U+rVV10 (U = 2.5 eV on Fe)", "starting_structure": "a calculated one from the Open Quantum Materials Database"}, "ground_state": {"method": "r²SCAN+U+rVV10", "program": "our DFT code", "energy_above_hull_meV_per_atom": 0, "magnetic_order": "antiferromagnetic"}, "run_times": {"this_property": ["Our DFT code, r²SCAN+U+rVV10 single point with density of states (48 atoms, 75 k-points, 363-point k-mesh for the density of states, spin-polarised): 7.0 min on 16 vCPUs (AMD EPYC)."]}}